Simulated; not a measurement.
{"formula": "HfCrB2", "space_group": "Amm2", "property": "electric field gradients and quadrupole couplings", "method": {"name": "r²SCAN", "program": "dft", "known_error": "In our tests on 74 crystals, 83 quadrupole couplings of various elements lay typically 10% from the measured ones, and within 25% four times in five, though small ones can be far off."}, "notes": ["The gradients are for atoms at rest. Vzz is the tensor's principal value of largest size. A coupling is the size of eQVzz/h, for the isotope's tabulated quadrupole moment Q (Stone, IAEA, INDC(NDS)-0833, 2021). A site's number counts its element's sites in the structure's order.", "Spin–orbit coupling is left out, which can move the gradients at and beside Hf. In our tests it moved some heavy elements' by next to nothing, and Bi's in Bi₂Se₃ by over half.", "The remaining notes are on the crystal's structure and ground state.", "r²SCAN puts the magnetic metals Cr, Fe and Co too low in energy beside many of their compounds, so one that has been made can seem unstable, most of all where that element is among its competing phases."], "caution": "Some of these results are doubtful; see the notes after them.", "values": {"sites": {"Hf": {"Vzz_1e21_V_per_m2": -4.88, "asymmetry": 0.53, "isotope": "177Hf", "quadrupole_coupling_size_MHz": 398, "highest_NQR_line_MHz": 82.6}, "Cr": {"Vzz_1e21_V_per_m2": 2.68, "asymmetry": 0.34, "isotope": "53Cr", "quadrupole_coupling_size_MHz": 9.73, "highest_NQR_line_MHz": 4.96}, "B1": {"Vzz_1e21_V_per_m2": -0.38, "asymmetry": 0.24, "Vzz_axis": "along c", "isotope": "11B", "quadrupole_coupling_size_MHz": 0.369, "highest_NQR_line_MHz": 0.186}, "B2": {"Vzz_1e21_V_per_m2": 0.42, "asymmetry": 0.29, "Vzz_axis": "along c", "isotope": "11B", "quadrupole_coupling_size_MHz": 0.409, "highest_NQR_line_MHz": 0.207}}}, "structure": {"cell": {"a": 3.073, "b": 3.14, "c": 8.7}, "sites": [["Hf", "2a", 0, 0, 0], ["Cr", "2b", 0.5, 0, 0.288], ["B", "2a", 0, 0, 0.7165], ["B", "2b", 0.5, 0, 0.6142]], "relaxed_in": "r²SCAN", "starting_structure": "a guess, made by putting other elements into a known structure and scaling its cell"}, "ground_state": {"method": "r²SCAN", "program": "dft", "energy_above_hull_meV_per_atom": 227, "magnetic_order": "none"}, "notes_on_the_results": {"notes": ["By Löwdin's projections, B1's p orbital along the axis of Vzz holds 0.94 electrons, and the two across it 0.85 each on average; B2's p orbital along the axis of Vzz holds 0.89 electrons, and the two across it 0.88 each on average. These counts move charge from anions to cations, so they compare only between sites with like neighbours, and to about 0.03 electron. In our tests an imbalance of under 0.2 electron followed the gradient poorly.", "At Hf and Cr, a coarser mesh of k-points may change the gradient by up to a quarter, or by 0.04 × 10²¹ V/m² where it is small.", "The remaining notes are on the crystal's structure and ground state.", "The ground state's bands, in r²SCAN, touch or overlap only slightly, and that functional can close a real gap."]}, "run_times": {"this_property": ["r²SCAN single point with electric field gradients, 2 runs (4 atoms): 17 s (9,600 k-points) and 38 s (23,328 k-points) on 16 vCPUs (AMD EPYC).", "r²SCAN single point (4 atoms, 4,992 k-points): 53 s on 4 vCPUs (AMD EPYC).", "Together these used 18 vCPU-minutes."]}}